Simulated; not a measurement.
{"formula": "Ti5Ga", "space_group": "P-62m", "property": "electric field gradients and quadrupole couplings", "method": {"name": "r²SCAN", "program": "dft", "known_error": "In our tests on 74 crystals, 83 quadrupole couplings of various elements lay typically 10% from the measured ones, and within 25% four times in five, though small ones can be far off."}, "notes": ["The gradients are for atoms at rest. Vzz is the tensor's principal value of largest size. A coupling is the size of eQVzz/h, for the isotope's tabulated quadrupole moment Q (Stone, IAEA, INDC(NDS)-0833, 2021). A site's number counts its element's sites in the structure's order."], "caution": "Some of these results are doubtful; see the notes after them.", "structure": {"cell": {"a": 4.998, "c": 4.62}, "sites": [["Ti", "2c", "1/3", "2/3", 0], ["Ti", "3g", 0.3174, 0, 0.5], ["Ga", "1a", 0, 0, 0]], "relaxed_in": "r²SCAN", "starting_structure": "a calculated one from the Open Quantum Materials Database"}, "values": {"sites": {"Ti1": {"Vzz_1e21_V_per_m2": 1.52, "asymmetry": 0.0, "isotope": "49Ti", "quadrupole_coupling_size_MHz": 9.07, "highest_NQR_line_MHz": 1.94}, "Ti2": {"Vzz_1e21_V_per_m2": -2.05, "asymmetry": 0.02, "isotope": "49Ti", "quadrupole_coupling_size_MHz": 12.2, "highest_NQR_line_MHz": 2.62}, "Ga": {"Vzz_1e21_V_per_m2": -1.35, "asymmetry": 0.0, "Vzz_axis": "along c", "isotope": "69Ga", "quadrupole_coupling_size_MHz": 5.56, "highest_NQR_line_MHz": 2.78}}}, "ground_state": {"method": "r²SCAN", "program": "dft", "energy_above_hull_meV_per_atom": 48, "magnetic_order": "none"}, "notes_on_the_results": {"notes": ["By Löwdin's projections, Ga's p orbital along the axis of Vzz holds 0.99 electrons, and the two across it 0.97 each on average. These counts move charge from anions to cations, so they compare only between sites with like neighbours, and to about 0.03 electron. In our tests an imbalance of under 0.2 electron followed the gradient poorly.", "At Ti1 and Ti2, a coarser mesh of k-points may change the gradient by up to a quarter, or by 0.04 × 10²¹ V/m² where it is small."]}, "run_times": {"this_property": ["r²SCAN single point with electric field gradients (6 atoms, 5,202 k-points): 15 s on 16 vCPUs (AMD EPYC).", "r²SCAN single point with electric field gradients (6 atoms, 2,366 k-points): 23 s on 4 vCPUs (AMD EPYC).", "r²SCAN single point (6 atoms, 1,100 k-points): 13 s on 4 vCPUs (AMD EPYC).", "Together these used 6.4 vCPU-minutes."]}}